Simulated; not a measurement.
{"formula": "Sc3Co2Sn4", "space_group": "C2/m", "property": "orbital make-up of the electronic states", "method": {"name": "r²SCAN, with Löwdin's projections of the states", "program": "our DFT code", "known_error": "In our tests on 61 crystals, our DFT code and VASP agreed within 0.05 eV on a centre and 1 point on a share nine times in ten, but another choice of orbitals often changes a share by 10 to 60% of itself, and typically moves a centre by 0.1 eV, or by 0.3 for an early metal's d and 0.7 for a metal's p."}, "notes": ["Our DFT code projects the states on free atoms' orbitals, made orthogonal by Löwdin's method, and our own script averages over energy, so counts and shares are approximate.", "A shell's centre is the mean energy of the middle 80% of its filled states, over all its element's atoms, and its marks are the means around their 10% and 90% points. Its count includes its share of the bonds, so a formally empty shell has one too.", "Energies are from the Fermi level, and states are counted down to −12 eV, or −17 for Sc 3d, Sn 5s and Sn 5p. A shell may have gaps between its marks, so its centre is a mean and needn't be a level. Weight in a distant band can pull a mark far out, and the centre too.", "Densities of states are of both spins, and are converged to about 5%, except beside narrow peaks and in dips. Those at the Fermi level are averaged over about 0.1 eV, so beside a steep edge they take in its tail.", "The rest of the states lies in shells that aren't named, such as most elements' outer s, or in no orbital, as between the atoms. Most metals' empty p shells aren't projected on, so their neighbours' counts and shares take in part of that weight.", "The d shell of Sc is wide enough to take in part of the neighbours' states, so its weight in the filled states and at the Fermi level can be too high.", "These states are calculated without spin–orbit coupling, which would split Sn 5p.", "The remaining notes are on the crystal's structure and ground state.", "r²SCAN puts the magnetic metals Cr, Fe and Co too low in energy beside many of their compounds, so one that has been made can seem unstable, most of all where that element is among its competing phases.", "r²SCAN can give a metal moments that are too large, or that the real one lacks, and can choose the wrong order."], "caution": "The crystal's structure or ground state is in some doubt; see the notes after the results.", "structure": {"cell": {"a": 10.803, "b": 4.341, "c": 8.307, "beta": 109.35}, "sites": [["Sc", "2a", 0, 0, 0], ["Sc", "4i", 0.3582, 0, 0.3234], ["Co", "4i", 0.3038, 0, 0.6197], ["Sn", "4i", 0.0769, 0, 0.382], ["Sn", "4i", 0.3028, 0, 0.9246]], "relaxed_in": "r²SCAN", "starting_structure": "a calculated one from the Alexandria database"}, "values": {"filled_shells": {"Sc 3d": {"electrons_per_atom": 1.9, "centre_eV": -1.79, "lower_mark_eV": -5.6, "upper_mark_eV": -0.3}, "Co 3d": {"electrons_per_atom": 7.9, "centre_eV": -2.1, "lower_mark_eV": -3.5, "upper_mark_eV": -0.7}, "Sn 5s": {"electrons_per_atom": 1.4, "centre_eV": -7.93, "lower_mark_eV": -9.9, "upper_mark_eV": -3.9}, "Sn 5p": {"electrons_per_atom": 3.1, "centre_eV": -3.03, "lower_mark_eV": -6.2, "upper_mark_eV": -1.0}}, "states_at_the_fermi_level_per_eV_per_atom": 0.46, "mean_states_per_eV_per_atom_in_ranges_from_the_fermi_level": {"−1.5 to 0 eV": 0.79, "−0.3 to 0 eV": 0.53, "0 to 0.3 eV": 0.47, "0 to 1.5 eV": 0.6}, "shares_at_the_fermi_level_percent": {"Sc 3d": 42, "Co 3d": 34, "Sn 5p": 17, "Sn 5s": 1, "the rest": 6}, "states_at_the_fermi_level_per_eV_per_atom_of_its_element": {"Sc 3d": 0.58, "Co 3d": 0.71, "Sn 5s": 0.013, "Sn 5p": 0.18}}, "ground_state": {"method": "r²SCAN", "program": "our DFT code", "energy_above_hull_meV_per_atom": 58, "magnetic_order": "antiferromagnetic"}, "notes_on_the_results": {"notes": ["Within 1.5 eV of the Fermi level the density of states, per eV and atom and averaged over about 0.1 eV, is highest (1.13) at −1.30 eV. Within 1.5 eV of the Fermi level it is lowest (0.42) at +0.40 eV.", "The remaining notes are on the crystal's structure and ground state.", "In its magnetic order, a distortion shifts atoms by up to 0.01 Å, which is averaged out in the structure that is given."]}, "run_times": {"this_property": ["Our DFT code, r²SCAN single point with density of states (18 atoms, 175 k-points, 972-point k-mesh for the density of states, spin-polarised): 7.1 min on 16 vCPUs (AMD EPYC)."]}}